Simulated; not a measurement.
{"formula": "CuFeV4O12", "space_group": "C2", "property": "magnetic ground state among collinear orders", "method": {"name": "r²SCAN+U (U = 2.5 eV on Fe and 1 eV on V)", "program": "dft", "known_error": "On oxides and halides with a U in our tests, it told rightly whether a magnet has a net moment or is an antiferromagnet in 158 of 184, missed measured ordered moments by 0.3 μB on average, and gave an order to 10 of 11 that really have none. Its competing phases and elements may have used any of our builds. Put on one zero, their energies agreed within 0.13 meV per atom in nine of ten, but about one magnetic run in fifty ended in another state."}, "notes": ["The moments are spins alone, and a site's is that within a sphere whose radius is about 0.4 of its atom's shortest bond.", "A label such as O1 counts that element's sites, in the structure's order.", "r²SCAN binds monovalent Cu in oxides too weakly against divalent Cu and the metal, by about 0.1 eV for each Cu atom in our test against measurement. So it makes Cu₂O unstable against CuO and Cu, though the real one is stable.", "In our tests on oxides, the gap in r²SCAN with a U missed measured ones by 0.5 eV on average, and was about as often too wide as too narrow."], "caution": "Some of these results are doubtful; see the notes after them.", "structure": {"cell": {"a": 9.907, "b": 8.884, "c": 5.794, "beta": 110.34}, "sites": [["Cu", "2a", 0, -0.0023, 0], ["Fe", "2b", 0, 0.8227, 0.5], ["V", "4c", 0.2002, 0.4965, 0.4894], ["V", "4c", 0.2062, 0.314, -0.0001], ["O", "4c", 0.1108, 0.8293, 0.8697], ["O", "4c", 0.1191, 0.9877, 0.4141], ["O", "4c", 0.1337, 0.4124, 0.1982], ["O", "4c", 0.141, 0.6744, 0.4713], ["O", "4c", 0.1451, 0.3928, 0.6984], ["O", "4c", 0.1541, 0.1384, 0.9838]], "relaxed_in": "r²SCAN+U (U = 2.5 eV on Fe and 1 eV on V)", "starting_structure": "a calculated one from the Materials Project"}, "values": {"magnetic_order": "antiferromagnetic", "kind_of_order_is_decided_in_this_method": false, "net_moment_μB_per_formula_unit": 0.0, "site_moments_μB": {"Fe": [3.97, -3.97], "O1": [0.06, -0.06], "O2": [0.04, -0.04], "O4": [0.07, -0.07]}, "list_of_orders": [{"order": "the ground state's order (spins opposed in none of the Fe–Fe pairs at 5.79 Å and all at 6.65 Å)", "energy_meV_per_magnetic_atom": -0.5}, {"order": "spins opposed in all of the Fe–Fe pairs at 5.79 Å and all at 6.65 Å", "energy_meV_per_magnetic_atom": -0.4}, {"order": "spins opposed in none of the Fe–Fe pairs at 5.79 Å and half at 6.65 Å", "energy_meV_per_magnetic_atom": 0.0}, {"order": "parallel spins", "energy_meV_per_magnetic_atom": 0}]}, "ground_state": {"method": "r²SCAN+U", "program": "dft", "energy_above_hull_meV_per_atom": 19}, "notes_on_the_results": {"notes": ["By their coarse meshes of k-points, the list's energies can be several meV off.", "The lowest orders that were compared lie within 1 meV per magnetic atom of each other, so in this method the crystal would order only below about 10 K, if at all, unless other pairs of spins couple more strongly.", "The magnetic order is undecided, since the lowest states are too close to rank with confidence. One of them has a net moment of 5.0 μB per formula unit, and the values are for another. Spins are parallel out to 5.79 Å, and opposed in all of the Fe–Fe pairs at 6.65 Å and in all at 7.61 Å. The spins form alternating (100) layers, 4.6 Å apart.", "This is the lowest state found from seven collinear starts. The list's distances and energies, per Fe, are from rougher runs with fewer k-points, on the structure relaxed from parallel spins. With the full k-points, and relaxed only where that promised a gain, this state lies 0.5 meV per Fe below parallel spins. Relaxing this order promised next to no gain, so its structure is the one to which the parallel start relaxed. The gap depends on the order: in r²SCAN+U and on the same k-points, another state, with a net moment of 5.0 μB per formula unit, has a gap that is 0.17 eV narrower. The list leaves out further states, from +0.2 up.", "The electrons with a U may settle in several states, and this is the lowest that a search found in this cell."]}}